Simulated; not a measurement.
{"formula": "Na3IrH6", "space_group": "Pnma", "property": "Mössbauer parameters", "of": {"nucleus": "193Ir"}, "method": {"name": "r²SCAN", "program": "dft", "known_error": "These runs use's own PAW data, which differ from the ground state's."}, "notes": ["Spin–orbit coupling is left out, which can move the gradients at and beside Ir. In our tests it moved some heavy elements' by next to nothing, and Bi's in Bi₂Se₃ by over half.", "The remaining notes are on the crystal's structure and ground state.", "The gap in r²SCAN is typically 20 to 30% too narrow, by our tests.", "With spin–orbit coupling a gap in r²SCAN is usually too narrow, so it needn't be nearer the real one than the gap without."], "structure": {"cell": {"a": 9.28, "b": 5.207, "c": 9.539}, "sites": [["Na", "4c", 0.0447, 0.25, 0.1279], ["Na", "4c", 0.2209, 0.25, 0.7489], ["Na", "4c", 0.3965, 0.25, 0.033], ["Ir", "4c", 0.2212, 0.25, 0.4004], ["H", "4c", 0.1245, 0.25, 0.5463], ["H", "4c", 0.3131, 0.25, 0.2504], ["H", "8d", 0.1084, 0.0293, 0.3373], ["H", "8d", 0.1693, 0.5219, 0.965]], "relaxed_in": "r²SCAN", "starting_structure": "a calculated one from the Materials Project"}, "values": {"sites": {"Ir": {"isomer_shift_mm_per_s": 0.13, "quadrupole_splitting_mm_per_s": 0.61, "Vzz_1e21_V_per_m2": 3.78, "asymmetry": 0.49, "Vzz_axis": "at 81° to its shortest bond (to H)"}}}, "ground_state": {"method": "r²SCAN", "program": "dft", "energy_above_hull_meV_per_atom": 0, "magnetic_order": "none"}, "notes_on_the_results": {"notes": ["The parameters are for atoms at rest. Velocities are for the γ ray of 73 keV. The splitting has the sign of eQVzz, for the ground level's tabulated quadrupole moment Q of +751 mb (Stone, IAEA, INDC(NDS)-0833, 2021).", "By Löwdin's projections in the DFT code, Ir's d orbitals hold 8.17 electrons, and dxy + dx²−y² − (dxz + dyz)/2 − dz² is +0.02, with z along the axis of Vzz. These counts move charge from anions to cations, so they compare only between sites with like neighbours, and to about 0.03 electron. A positive imbalance makes Vzz more positive, but uneven p orbitals, which aren't counted, often outweigh it.", "The isomer shift is against Ir metal, from the density at the nucleus by a straight line that is fitted to the measured shifts of 7 sites. So few sites make the known error itself unsure, and five of them are complex ions, which we calculated in salts of our own choice."]}, "run_times": {"this_property": ["r²SCAN single point with electric field gradients (40 atoms, 90 k-points): 25 s on 4 vCPUs (Intel Xeon).", "r²SCAN single point (40 atoms, 90 k-points): 12 s on 16 vCPUs (AMD EPYC).", "Together these used 4.9 vCPU-minutes."]}}